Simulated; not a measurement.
{"formula": "Pd3Te2Se6", "space_group": "R-3", "property": "plasma frequency and Fermi velocity", "method": {"name": "r²SCAN", "program": "The DFT code and BoltzTraP2 26.3.1", "known_error": "In our tests on 28 metals, its plasma frequencies missed the measured ones by 13% in the median and were mostly too high, most of all in the magnets Fe and FeSn, at 1.7 and 2.6 times the measured."}, "notes": ["BoltzTraP2 interpolated the bands from 3566 irreducible k-points. The sums over the Fermi surface are at 300 K, without spin–orbit coupling. The plasma frequency is Drude's, unscreened. All electrons are taken to have one mean free path λ, which isn't calculated. Correlations that make electrons heavier are left out."], "structure": {"cell": {"a": 9.139, "c": 10.695}, "sites": [["Pd", "9d", 0.5, 0, 0.5], ["Te", "6c", 0, 0, 0.1292], ["Se", "18f", 0.0257, 0.2712, 0.3685]], "relaxed_in": "r²SCAN", "starting_structure": "a calculated one, made by putting other elements into a structure from the Materials Project or the Crystallography Open Database and relaxing it with the learned potential PET-OMat"}, "values": {"plasma_frequency_eV": 2.97, "rms_fermi_velocity_1e5_m_per_s": 3.62, "resistivity_times_mean_free_path_1e-16_ohm_m2": 22.5, "lowest_plasma_frequency_eV": 2.67, "highest_plasma_frequency_eV": 3.11, "resistivity_times_mean_free_path_along_best_axis_1e-16_ohm_m2": 20.7, "resistivity_times_mean_free_path_along_worst_axis_1e-16_ohm_m2": 27.3}, "ground_state": {"method": "r²SCAN", "program": "dft", "energy_above_hull_meV_per_atom": 64, "magnetic_order": "none"}, "notes_on_the_results": {"notes": ["The plasma frequency is 3.11 eV in the ab plane and 2.67 along c, with a root mean square of 2.97. On their own k-mesh, these sums have 0.60 states per eV and atom at the Fermi level.", "The resistivity times λ is 20.7 × 10⁻¹⁶ Ω m² in the ab plane and 27.3 along c, with a harmonic mean of 22.5."]}, "run_times": {"this_property": ["r²SCAN single point with band energies, 11 runs (11 atoms, 196 k-points): from 10 s (bands at 50 k-points) to 56 s (bands at 1,189 k-points) on 16 vCPUs (AMD EPYC), summing to 6.2 min.", "BoltzTraP2, band interpolation and Boltzmann transport, 4 runs (11 atoms): from 2 s (5 bands, 50 irreducible k-points) to 6 s (6 bands, 1,136 irreducible k-points) on 4 vCPUs (AMD EPYC), summing to 13 s.", "BoltzTraP2, band interpolation and Boltzmann transport (11 atoms, 6 bands, 3,566 irreducible k-points): 55 s on 32 vCPUs (AMD EPYC).", "Together these used 2.2 vCPU-hours."]}}